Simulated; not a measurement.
{"formula": "TlThSe2Cl", "space_group": "P2_1/m", "property": "Bader charges", "method": {"name": "r²SCAN+rVV10, with Bader's analysis of the density", "program": "our DFT code", "known_error": "In our tests on over 100 crystals, our DFT code's and VASP's mean charges of an element differed by 0.01 e in the median, and by about 0.3 e at most, in perchlorates, where our DFT code's match a calculation with all the electrons."}, "notes": ["Sites are numbered by element in the order of the structure's list, and are given only where an element's atoms differ by 0.05 e or more.", "A Bader charge is not an oxidation state: in a salt it's usually smaller, and in an alloy it also counts how the atoms share the space.", "Our own script averages the atoms' charges, and gives any maximum of the density on a bond between two like atoms of a non-metal or metalloid to those atoms.", "The values leave out spin–orbit coupling.", "The remaining notes are on the crystal's structure and ground state.", "Without spin–orbit coupling, the gap in r²SCAN+rVV10 of a halide of Tl or Pb is typically about 10% too narrow."], "structure": {"cell": {"a": 8.897, "b": 4.271, "c": 9.039, "beta": 105.77}, "sites": [["Tl", "2e", 0.1905, 0.25, 0.2411], ["Th", "2e", 0.6881, 0.25, 0.1711], ["Se", "2e", 0.1107, 0.25, 0.8663], ["Se", "2e", 0.5433, 0.25, 0.8333], ["Cl", "2e", 0.7776, 0.25, 0.4751]], "relaxed_in": "r²SCAN+rVV10", "starting_structure": "a calculated one from the Alexandria database"}, "values": {"mean_charges_e": {"Tl": 0.65, "Th": 2.31, "Se": -1.13, "Cl": -0.7}, "charges_of_unlike_sites_e": {"Se1": -1.1, "Se2": -1.16}, "mean_basin_volumes_Å3": {"Tl": 31.7, "Th": 21.9, "Se": 35.9, "Cl": 36.2}}, "ground_state": {"method": "r²SCAN+rVV10", "program": "our DFT code", "energy_above_hull_meV_per_atom": 59, "magnetic_order": "none"}, "notes_on_the_results": {"notes": ["The basins leave out 2% of the cell, where the density is under 0.001 electrons per bohr³."]}, "run_times": {"this_property": ["Our DFT code, r²SCAN+rVV10 single point with Bader charges (10 atoms, 120 k-points): 10 s on 16 vCPUs (Intel Xeon)."]}}